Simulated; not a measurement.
{"formula": "Li2BeGeS4", "space_group": "I-4", "property": "refractive index and optical absorption", "method": {"name": "r²SCAN by independent particles, moved to HSE06's gap, without excitons, local fields, phonons or spin–orbit coupling", "program": "dft", "known_error": "In our tests on 54 crystals with direct gaps over 1.2 eV, it missed the refractive index measured below the gap by 3% on average, while Abbe numbers were about a quarter too high, and absorption near the edge was often only half the measured."}, "notes": ["The onsets share the error of HSE06's gap. In our tests on 150 semiconductors to which it gave 1 to 4 eV, HSE06 missed the measured gap by 0.3 eV on average, and was up to about 1 eV too narrow in ionic ones.", "Coordinates of k are in the reciprocal axes of the conventional cell.", "The remaining notes are on the crystal's structure and ground state.", "The gap in r²SCAN is typically 20 to 30% too narrow, by our tests."], "values": {"refractive_index_at_long_wavelengths": 2.18, "electronic_permittivity": 4.77, "refractive_index_at_589_nm": 2.27, "refractive_index_at_589_nm_by_polarisation": {"across c": 2.26, "along c": 2.28}, "birefringence_at_long_wavelengths": 0.018, "birefringence_at_589_nm": 0.026, "abbe_number": 20, "onset_of_direct_absorption_at_1_per_μm_eV": 4.28, "onset_above_band_gap_eV": 0.39, "onset_of_direct_absorption_at_10_per_μm_eV": 4.35, "direct_absorption_at_589_nm_per_μm": 0, "efficiency_of_an_ideal_solar_cell_0.5_μm_thick_by_direct_absorption_percent": 0.0}, "structure": {"cell": {"a": 5.516, "c": 9.66}, "sites": [["Li", "2a", 0, 0, 0], ["Li", "2c", 0, 0.5, 0.25], ["Be", "2b", 0, 0, 0.5], ["Ge", "2d", 0, 0.5, 0.75], ["S", "8g", 0.2109, 0.2441, 0.6188]], "relaxed_in": "r²SCAN", "starting_structure": "a calculated one from the Alexandria database"}, "ground_state": {"method": "r²SCAN", "program": "dft", "energy_above_hull_meV_per_atom": 0, "magnetic_order": "none"}, "notes_on_the_results": {"notes": ["Every transition is moved up by 0.58 eV, which makes the least direct gap 4.20 eV, as in HSE06. The band gap in HSE06 is 3.89 eV, and without phonons nothing is absorbed between the two.", "The transition across r²SCAN's least direct gap, at the zone-boundary point k = (0.5, 0.5, 0), is weak: its Kane energy 2|p|²/m is 0.22 eV, as a mean over polarisations (0.33 across c and 0.00 along c). The first transition at that point whose mean Kane energy is 1 eV or more lies 0.21 eV higher.", "The polarisations' onsets lie close together: their spread, from where one reaches 1 per μm to where all do, is 0.01 eV.", "Up to 11 eV, the mean ε₂, smoothed by 0.1 eV, has peaks of 3.9 at 4.8 eV, 7.9 at 6.7 eV and 8.8 at 8.2 eV."]}, "run_times": {"this_property": ["HSE06 single point with band energies (8 atoms, 32 k-points, bands at 4 k-points): 5 s on 16 vCPUs (AMD EPYC).", "r²SCAN single point with independent-particle optics (8 atoms, 5×5×5 k-mesh, 53 bands, k·p interpolation between the k-points): 28 s on 4 vCPUs (Intel Xeon).", "r²SCAN single point with independent-particle optics (8 atoms, 5×5×5 k-mesh, 1 k-point for the optics, 17 empty bands): 12 s on 4 vCPUs (Intel Xeon).", "Together these used 4.0 vCPU-minutes."]}}